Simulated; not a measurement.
{"material": "amorphous Ta₀.₇Sm₀.₃O₂.₂ on 4H-SiC", "family": "amorphous insulators on GaN and silicon carbide", "design": {"channel": "4H-SiC", "host": "Ta", "guest": "Sm", "share": 0.3, "nitrogen": 0}, "what": "one periodic stack of amorphous Ta₀.₇Sm₀.₃O₂.₂ and 4H-SiC(0001), with two interfaces", "formula": "Sm9Ta21C120H24O78Si120", "method": "Quenched from the melt with the learned potential PET-MAD, and partly relaxed in r²SCAN (our DFT code) with the channel's inner planes held. The barriers use this stack's line-up, HSE06 edges for the channel, and dielectric-dependent PBE0 edges for the vibrating glass. The channel is two mirrored halves, whose backs are capped with hydrogen and face each other across a gap.", "check_against_measurements": {"summary": "Barriers for holes were compared with 18 photoemission values from three groups, mostly of simple oxides on GaN. A change of insulator within one group's values was 0.63 eV off, against 1.03 eV for predicting no change, but among the metal oxides alone it was hardly better than predicting no change. Barriers for electrons failed the same check (1.6 eV off, no better than no change), and oxynitrides, the interface's own dipole and the other properties are unchecked.", "properties": {"barrier for holes": {"bar": "missed, with an error in a change of 0.63 eV, where 0.5 was allowed and predicting no change gives 1.03", "least_change_taken_as_resolved": "0.65 eV"}}, "failed": {"barrier for electrons": "an error in a change of 1.63 eV, against a bar of 0.50 and 1.60 for predicting no change"}}, "known_limit": "Against 12 measured cases on GaN and SiC, ten of this method's conduction edges were within about 0.8 eV, as often high as low. MgO's was about 3 eV too low, and that of an oxide of Al and Ti 1.5 eV too high. So a change in the barrier for electrons between insulators was no better than predicting none. Where our DFT code holds a lanthanide's 4f shell in the core, it uses pslibrary's PAW files with an added f projector. That projector was set by agreement with VASP, so a repeat in VASP isn't wholly independent.", "caveats": ["The learned potential treated Sm as Y. DFT has Sm with its 4f shell in the core, so the edges leave out any 4f levels.", "By our own rule, a cell is partly crystallised if its cations' strongest Bragg peak is over half a perfect crystal's. Glassy ones have 0.15 to 0.4 of it, and some lie between.", "The hybrid's gaps of these glasses can miss those of real films by about 2 eV either way. Silica's is 9.9 eV against a measured 8.9 (Afanas'ev and Stesmans, 2000), and MgO's barriers on GaN are 2.3 eV for holes and 0.1 for electrons, against a measured 1.2 and 2.8 (Supardan and colleagues, 2019)."], "quench_ps": 13.8, "partly_crystallised": false, "strongest_bragg_peak_of_the_cations": 0.405, "barriers_ev": {"electrons": 0.346, "holes": 2.233}, "r2scan_gap_at_one_k_point_ev": 2.407, "largest_force_left_ev_angstrom": 0.113, "structure_from_learned_potential": {"lattice_angstrom": [[9.228, 5.328, 0.0], [-9.228, 5.328, 0.0], [0.0, 0.0, 47.357]], "sites_fractional": [["Si", 0.001, 0.5031, 0.5789], ["Si", 0.1657, 0.832, 0.5786], ["Si", 0.9956, 0.0015, 0.5792], ["Si", 0.167, 0.3358, 0.579], ["Si", 0.3327, 0.6685, 0.5796], ["Si", 0.3277, 0.1621, 0.5778], ["Si", 0.4959, 0.4989, 0.5784], ["Si", 0.6641, 0.834, 0.5803], ["Si", 0.4977, 0.0017, 0.5783], ["Si", 0.6611, 0.3348, 0.5763], ["Si", 0.8335, 0.6676, 0.5788], ["Si", 0.8279, 0.1708, 0.5788], ["C", 0.1666, 0.6674, 0.5653], ["C", 0.3307, 0.9979, 0.5648], ["C", 0.1631, 0.1667, 0.5658], ["C", 0.3322, 0.5026, 0.5654], ["C", 0.4984, 0.8347, 0.5661], ["C", 0.4932, 0.332, 0.5647], ["C", 0.6648, 0.6669, 0.566], ["C", 0.8301, 0.0023, 0.5664], ["C", 0.6623, 0.1674, 0.5644], ["C", 0.8331, 0.5003, 0.5652], ["C", 0.0001, 0.8361, 0.566], ["C", 0.9989, 0.3346, 0.5663], ["Si", 0.1669, 0.6669, 0.5256], ["Si", 0.3329, 0.9993, 0.5253], ["Si", 0.1658, 0.1666, 0.5257], ["Si", 0.3333, 0.5008, 0.5256], ["Si", 0.4996, 0.8333, 0.526], ["Si", 0.4985, 0.3331, 0.5251], ["Si", 0.6661, 0.6668, 0.526], ["Si", 0.8326, 0.0003, 0.5261], ["Si", 0.6658, 0.1663, 0.5251], ["Si", 0.8337, 0.5002, 0.5255], ["Si", 0.0002, 0.8341, 0.5258], ["Si", 0.9998, 0.3336, 0.5259], ["C", 0.1667, 0.5, 0.5123], ["C", 0.3333, 0.8333, 0.5123], ["C", 0.1667, 1.0, 0.5123], ["C", 0.3333, 0.3333, 0.5123], ["C", 0.5, 0.6667, 0.5123], ["C", 0.5, 0.1667, 0.5123], ["C", 0.6667, 0.5, 0.5123], ["C", 0.8333, 0.8333, 0.5123], ["C", 0.6667, 1.0, 0.5123], ["C", 0.8333, 0.3333, 0.5123], ["C", 0.0, 0.6667, 0.5123], ["C", 0.0, 0.1667, 0.5123], ["Si", 0.1667, 0.5, 0.4723], ["Si", 0.3333, 0.8333, 0.4723], ["Si", 0.1667, 1.0, 0.4723], ["Si", 0.3333, 0.3333, 0.4723], ["Si", 0.5, 0.6667, 0.4723], ["Si", 0.5, 0.1667, 0.4723], ["Si", 0.6667, 0.5, 0.4723], ["Si", 0.8333, 0.8333, 0.4723], ["Si", 0.6667, 1.0, 0.4723], ["Si", 0.8333, 0.3333, 0.4723], ["Si", 0.0, 0.6667, 0.4723], ["Si", 0.0, 0.1667, 0.4723], ["C", 0.1667, 0.6667, 0.459], ["C", 0.3333, 0.0, 0.459], ["C", 0.1667, 0.1667, 0.459], ["C", 0.3333, 0.5, 0.459], ["C", 0.5, 0.8333, 0.459], ["C", 0.5, 0.3333, 0.459], ["C", 0.6667, 0.6667, 0.459], ["C", 0.8333, 0.0, 0.459], ["C", 0.6667, 0.1667, 0.459], ["C", 0.8333, 0.5, 0.459], ["C", 0.0, 0.8333, 0.459], ["C", 0.0, 0.3333, 0.459], ["Si", 0.1667, 0.6667, 0.4192], ["Si", 0.3333, 0.0, 0.4192], ["Si", 0.1667, 0.1667, 0.4192], ["Si", 0.3333, 0.5, 0.4192], ["Si", 0.5, 0.8333, 0.4192], ["Si", 0.5, 0.3333, 0.4192], ["Si", 0.6667, 0.6667, 0.4192], ["Si", 0.8333, 0.0, 0.4192], ["Si", 0.6667, 0.1667, 0.4192], ["Si", 0.8333, 0.5, 0.4192], ["Si", 0.0, 0.8333, 0.4192], ["Si", 0.0, 0.3333, 0.4192], ["C", 1.0, 0.5, 0.406], ["C", 0.1667, 0.8333, 0.406], ["C", 0.0, 0.0, 0.406], ["C", 0.1667, 0.3333, 0.406], ["C", 0.3333, 0.6667, 0.406], ["C", 0.3333, 0.1667, 0.406], ["C", 0.5, 0.5, 0.406], ["C", 0.6667, 0.8333, 0.406], ["C", 0.5, 1.0, 0.406], ["C", 0.6667, 0.3333, 0.406], ["C", 0.8333, 0.6667, 0.406], ["C", 0.8333, 0.1667, 0.406], ["Si", 1.0, 0.5, 0.366], ["Si", 0.1667, 0.8333, 0.366], ["Si", 0.0, 0.0, 0.366], ["Si", 0.1667, 0.3333, 0.366], ["Si", 0.3333, 0.6667, 0.366], ["Si", 0.3333, 0.1667, 0.366], ["Si", 0.5, 0.5, 0.366], ["Si", 0.6667, 0.8333, 0.366], ["Si", 0.5, 1.0, 0.366], ["Si", 0.6667, 0.3333, 0.366], ["Si", 0.8333, 0.6667, 0.366], ["Si", 0.8333, 0.1667, 0.366], ["C", 0.1667, 0.6667, 0.3527], ["C", 0.3333, 0.0, 0.3527], ["C", 0.1667, 0.1667, 0.3527], ["C", 0.3333, 0.5, 0.3527], ["C", 0.5, 0.8333, 0.3527], ["C", 0.5, 0.3333, 0.3527], ["C", 0.6667, 0.6667, 0.3527], ["C", 0.8333, 0.0, 0.3527], ["C", 0.6667, 0.1667, 0.3527], ["C", 0.8333, 0.5, 0.3527], ["C", 0.0, 0.8333, 0.3527], ["C", 0.0, 0.3333, 0.3527], ["H", 0.1667, 0.6667, 0.3301], ["H", 0.3333, 0.0, 0.3301], ["H", 0.1667, 0.1667, 0.3301], ["H", 0.3333, 0.5, 0.3301], ["H", 0.5, 0.8333, 0.3301], ["H", 0.5, 0.3333, 0.3301], ["H", 0.6667, 0.6667, 0.3301], ["H", 0.8333, 0.0, 0.3301], ["H", 0.6667, 0.1667, 0.3301], ["H", 0.8333, 0.5, 0.3301], ["H", 0.0, 0.8333, 0.3301], ["H", 0.0, 0.3333, 0.3301], ["Si", 0.0003, 0.5044, 0.0008], ["Si", 0.1703, 0.8365, 0.0014], ["Si", 0.9985, 0.0018, 0.9994], ["Si", 0.1682, 0.3345, 0.9993], ["Si", 0.3321, 0.6684, 0.0011], ["Si", 0.3332, 0.17, 0.0001], ["Si", 0.4968, 0.4993, 0.9994], ["Si", 0.67, 0.8405, 0.9986], ["Si", 0.4992, 0.0006, 0.9992], ["Si", 0.6663, 0.3378, 0.0002], ["Si", 0.8317, 0.6641, 0.9995], ["Si", 0.8384, 0.1729, 0.9999], ["C", 0.1673, 0.6695, 0.0145], ["C", 0.3361, 0.0045, 0.0135], ["C", 0.1653, 0.167, 0.0131], ["C", 0.3325, 0.5013, 0.0132], ["C", 0.5019, 0.8359, 0.0129], ["C", 0.4993, 0.3353, 0.0138], ["C", 0.6661, 0.6695, 0.0115], ["C", 0.8345, 0.004, 0.0133], ["C", 0.6675, 0.1687, 0.0119], ["C", 0.8322, 0.5015, 0.0141], ["C", 0.999, 0.8339, 0.0123], ["C", 0.0029, 0.3369, 0.0133], ["Si", 0.1667, 0.667, 0.0537], ["Si", 0.3342, 0.0011, 0.0532], ["Si", 0.1662, 0.1667, 0.0529], ["Si", 0.333, 0.4999, 0.053], ["Si", 0.5007, 0.834, 0.0529], ["Si", 0.4998, 0.3337, 0.0532], ["Si", 0.6664, 0.6672, 0.0524], ["Si", 0.8336, 0.0008, 0.053], ["Si", 0.6667, 0.1668, 0.0526], ["Si", 0.8329, 0.5004, 0.0534], ["Si", 0.9995, 0.8333, 0.0528], ["Si", 0.0007, 0.3337, 0.053], ["C", 0.1667, 0.5, 0.0663], ["C", 0.3333, 0.8333, 0.0663], ["C", 0.1667, 1.0, 0.0663], ["C", 0.3333, 0.3333, 0.0663], ["C", 0.5, 0.6667, 0.0663], ["C", 0.5, 0.1667, 0.0663], ["C", 0.6667, 0.5, 0.0663], ["C", 0.8333, 0.8333, 0.0663], ["C", 0.6667, 1.0, 0.0663], ["C", 0.8333, 0.3333, 0.0663], ["C", 0.0, 0.6667, 0.0663], ["C", 0.0, 0.1667, 0.0663], ["Si", 0.1667, 0.5, 0.1063], ["Si", 0.3333, 0.8333, 0.1063], ["Si", 0.1667, 1.0, 0.1063], ["Si", 0.3333, 0.3333, 0.1063], ["Si", 0.5, 0.6667, 0.1063], ["Si", 0.5, 0.1667, 0.1063], ["Si", 0.6667, 0.5, 0.1063], ["Si", 0.8333, 0.8333, 0.1063], ["Si", 0.6667, 1.0, 0.1063], ["Si", 0.8333, 0.3333, 0.1063], ["Si", 0.0, 0.6667, 0.1063], ["Si", 0.0, 0.1667, 0.1063], ["C", 0.1667, 0.6667, 0.1197], ["C", 0.3333, 0.0, 0.1197], ["C", 0.1667, 0.1667, 0.1197], ["C", 0.3333, 0.5, 0.1197], ["C", 0.5, 0.8333, 0.1197], ["C", 0.5, 0.3333, 0.1197], ["C", 0.6667, 0.6667, 0.1197], ["C", 0.8333, 0.0, 0.1197], ["C", 0.6667, 0.1667, 0.1197], ["C", 0.8333, 0.5, 0.1197], ["C", 0.0, 0.8333, 0.1197], ["C", 0.0, 0.3333, 0.1197], ["Si", 0.1667, 0.6667, 0.1595], ["Si", 0.3333, 0.0, 0.1595], ["Si", 0.1667, 0.1667, 0.1595], ["Si", 0.3333, 0.5, 0.1595], ["Si", 0.5, 0.8333, 0.1595], ["Si", 0.5, 0.3333, 0.1595], ["Si", 0.6667, 0.6667, 0.1595], ["Si", 0.8333, 0.0, 0.1595], ["Si", 0.6667, 0.1667, 0.1595], ["Si", 0.8333, 0.5, 0.1595], ["Si", 0.0, 0.8333, 0.1595], ["Si", 0.0, 0.3333, 0.1595], ["C", 1.0, 0.5, 0.1727], ["C", 0.1667, 0.8333, 0.1727], ["C", 0.0, 0.0, 0.1727], ["C", 0.1667, 0.3333, 0.1727], ["C", 0.3333, 0.6667, 0.1727], ["C", 0.3333, 0.1667, 0.1727], ["C", 0.5, 0.5, 0.1727], ["C", 0.6667, 0.8333, 0.1727], ["C", 0.5, 1.0, 0.1727], ["C", 0.6667, 0.3333, 0.1727], ["C", 0.8333, 0.6667, 0.1727], ["C", 0.8333, 0.1667, 0.1727], ["Si", 1.0, 0.5, 0.2127], ["Si", 0.1667, 0.8333, 0.2127], ["Si", 0.0, 0.0, 0.2127], ["Si", 0.1667, 0.3333, 0.2127], ["Si", 0.3333, 0.6667, 0.2127], ["Si", 0.3333, 0.1667, 0.2127], ["Si", 0.5, 0.5, 0.2127], ["Si", 0.6667, 0.8333, 0.2127], ["Si", 0.5, 1.0, 0.2127], ["Si", 0.6667, 0.3333, 0.2127], ["Si", 0.8333, 0.6667, 0.2127], ["Si", 0.8333, 0.1667, 0.2127], ["C", 0.1667, 0.6667, 0.226], ["C", 0.3333, 0.0, 0.226], ["C", 0.1667, 0.1667, 0.226], ["C", 0.3333, 0.5, 0.226], ["C", 0.5, 0.8333, 0.226], ["C", 0.5, 0.3333, 0.226], ["C", 0.6667, 0.6667, 0.226], ["C", 0.8333, 0.0, 0.226], ["C", 0.6667, 0.1667, 0.226], ["C", 0.8333, 0.5, 0.226], ["C", 0.0, 0.8333, 0.226], ["C", 0.0, 0.3333, 0.226], ["H", 0.1667, 0.6667, 0.2486], ["H", 0.3333, 0.0, 0.2486], ["H", 0.1667, 0.1667, 0.2486], ["H", 0.3333, 0.5, 0.2486], ["H", 0.5, 0.8333, 0.2486], ["H", 0.5, 0.3333, 0.2486], ["H", 0.6667, 0.6667, 0.2486], ["H", 0.8333, 0.0, 0.2486], ["H", 0.6667, 0.1667, 0.2486], ["H", 0.8333, 0.5, 0.2486], ["H", 0.0, 0.8333, 0.2486], ["H", 0.0, 0.3333, 0.2486], ["O", 0.9978, 0.5083, 0.9673], ["O", 0.6847, 0.3604, 0.7281], ["O", 0.3185, 0.3376, 0.7935], ["O", 0.2309, 0.1763, 0.9114], ["O", 0.6453, 0.3332, 0.6106], ["O", 0.5933, 0.0709, 0.7178], ["O", 0.3271, 0.6807, 0.9668], ["Ta", 0.1054, 0.5424, 0.8149], ["Sm", 0.1112, 0.1835, 0.8197], ["O", 0.8061, 0.1885, 0.6127], ["Ta", 0.2317, 0.4653, 0.8768], ["O", 0.0113, 0.6032, 0.6711], ["Ta", 0.8503, 0.467, 0.6954], ["O", 0.0698, 0.4742, 0.8907], ["O", 0.9353, 0.5699, 0.7299], ["O", 0.0524, 0.3506, 0.8114], ["O", 0.7808, 0.3678, 0.919], ["O", 0.7946, 0.7756, 0.7424], ["O", 0.473, 0.0118, 0.7741], ["O", 0.8406, 0.6658, 0.6124], ["O", 0.9219, 0.0579, 0.8573], ["Ta", 0.4738, 0.8697, 0.7966], ["O", 0.5221, 0.1162, 0.8779], ["Ta", 0.6662, 0.2017, 0.6373], ["O", 0.9803, 0.5631, 0.8383], ["O", 0.8788, 0.6358, 0.9102], ["O", 0.3157, 0.8316, 0.6568], ["O", 0.9861, 0.1832, 0.9142], ["Ta", 0.8201, 0.4722, 0.7622], ["O", 0.744, 0.2706, 0.7716], ["Ta", 0.5778, 0.1727, 0.747], ["O", 0.6631, 0.4912, 0.7783], ["O", 0.4804, 0.1424, 0.6577], ["O", 0.8549, 0.1802, 0.9647], ["O", 0.4333, 0.7662, 0.9134], ["O", 0.0231, 0.5235, 0.6135], ["O", 0.344, 0.9847, 0.9186], ["Ta", 0.7244, 0.5007, 0.9333], ["O", 0.6585, 0.8352, 0.6143], ["Sm", 0.6267, 0.6618, 0.7072], ["Sm", 0.0486, 0.6677, 0.8788], ["O", 0.1781, 0.8275, 0.6137], ["O", 0.1841, 0.3448, 0.6131], ["O", 0.1492, 0.7035, 0.922], ["O", 0.1846, 0.8446, 0.9672], ["O", 0.6925, 0.0407, 0.9158], ["O", 0.2881, 0.7094, 0.7969], ["O", 0.6809, 0.0634, 0.6612], ["O", 0.9336, 0.0802, 0.6781], ["O", 0.3128, 0.1315, 0.612], ["O", 0.985, 0.5502, 0.7834], ["Ta", 0.8099, 0.9247, 0.7636], ["O", 0.5087, 0.6062, 0.6626], ["O", 0.2127, 0.526, 0.6602], ["O", 0.3315, 0.6682, 0.6147], ["Ta", 0.8292, 0.0218, 0.9382], ["O", 0.5545, 0.9551, 0.8297], ["Sm", 0.6844, 0.5473, 0.6428], ["Ta", 0.3394, 0.3267, 0.9384], ["O", 0.4235, 0.2181, 0.7509], ["O", 0.2409, 0.5804, 0.8459], ["O", 0.309, 0.3035, 0.663], ["O", 0.4877, 0.9909, 0.9644], ["O", 0.2886, 0.4577, 0.9171], ["O", 0.6415, 0.6256, 0.9204], ["O", 0.1543, 0.2815, 0.8642], ["Ta", 0.0509, 0.0754, 0.8867], ["O", 0.5186, 0.3487, 0.9217], ["O", 0.3296, 0.1819, 0.9656], ["O", 0.959, 0.0091, 0.7893], ["O", 0.8297, 0.6524, 0.9644], ["O", 0.8365, 0.0641, 0.7371], ["Ta", 0.3126, 0.0176, 0.8777], ["O", 0.093, 0.9093, 0.892], ["O", 0.1768, 0.3329, 0.9646], ["O", 0.2651, 0.8477, 0.8616], ["Sm", 0.5747, 0.1644, 0.9285], ["O", 0.8214, 0.7899, 0.6618], ["Ta", 0.1523, 0.6431, 0.6427], ["O", 0.2119, 0.0924, 0.8548], ["Sm", 0.0285, 0.3945, 0.9345], ["O", 0.4975, 0.0155, 0.6137], ["O", 0.4868, 0.4864, 0.6134], ["Sm", 0.5317, 0.8227, 0.6498], ["O", 0.7255, 0.5444, 0.6893], ["Ta", 0.3121, 0.0041, 0.6405], ["Ta", 0.5434, 0.6865, 0.8978], ["O", 0.9876, 0.0046, 0.6143], ["O", 0.6429, 0.8672, 0.6955], ["Ta", 0.7693, 0.0762, 0.6987], ["O", 0.1464, 0.9726, 0.662], ["O", 0.6644, 0.347, 0.966], ["O", 0.8901, 0.9234, 0.9128], ["O", 0.9846, 0.9947, 0.9646], ["Sm", 0.0172, 0.8301, 0.9366], ["Ta", 0.3244, 0.8136, 0.9395], ["Ta", 0.9695, 0.9653, 0.6534], ["O", 0.6601, 0.8312, 0.8741], ["Sm", 0.6934, 0.0402, 0.8677], ["O", 0.6899, 0.8714, 0.9641], ["Ta", 0.3278, 0.4479, 0.6428], ["Ta", 0.4606, 0.396, 0.7669], ["O", 0.8562, 0.2882, 0.6994], ["O", 0.4425, 0.5452, 0.8711], ["O", 0.6186, 0.8402, 0.7798], ["O", 0.7584, 0.3734, 0.6577], ["O", 0.4808, 0.4812, 0.9654], ["O", 0.4618, 0.518, 0.7398]]}, "structure_after_r2scan": {"lattice_angstrom": [[9.228, 5.328, 0.0], [-9.228, 5.328, 0.0], [0.0, 0.0, 47.357]], "sites_fractional": [["Si", 0.0013, 0.5013, 0.5785], ["Si", 0.1664, 0.8305, 0.5782], ["Si", 0.9966, 0.9997, 0.5789], ["Si", 0.1672, 0.3337, 0.5788], ["Si", 0.333, 0.6663, 0.579], ["Si", 0.3286, 0.1603, 0.5776], ["Si", 0.4956, 0.4965, 0.5781], ["Si", 0.6656, 0.8321, 0.5799], ["Si", 0.4986, 0.9997, 0.5779], ["Si", 0.6623, 0.3329, 0.5763], ["Si", 0.8353, 0.6671, 0.5785], ["Si", 0.8292, 0.1683, 0.5783], ["C", 0.1668, 0.6659, 0.565], ["C", 0.3318, 0.9967, 0.5647], ["C", 0.1641, 0.1654, 0.5657], ["C", 0.3322, 0.5006, 0.5652], ["C", 0.4994, 0.833, 0.566], ["C", 0.4944, 0.3302, 0.5647], ["C", 0.6653, 0.6648, 0.566], ["C", 0.8312, 0.0006, 0.5661], ["C", 0.6633, 0.1659, 0.5644], ["C", 0.8334, 0.499, 0.5652], ["C", 0.0012, 0.8352, 0.5657], ["C", 0.9995, 0.333, 0.5661], ["Si", 0.1669, 0.6666, 0.5254], ["Si", 0.333, 0.9991, 0.5252], ["Si", 0.166, 0.1663, 0.5256], ["Si", 0.3332, 0.5004, 0.5255], ["Si", 0.4998, 0.8331, 0.5258], ["Si", 0.4986, 0.3326, 0.5251], ["Si", 0.6662, 0.6663, 0.5259], ["Si", 0.8328, 1.0, 0.5259], ["Si", 0.6659, 0.1661, 0.525], ["Si", 0.8337, 0.4999, 0.5254], ["Si", 0.0005, 0.8339, 0.5257], ["Si", 1.0, 0.3333, 0.5258], ["C", 0.1667, 0.5, 0.5123], ["C", 0.3333, 0.8333, 0.5123], ["C", 0.1667, 1.0, 0.5123], ["C", 0.3333, 0.3333, 0.5123], ["C", 0.5, 0.6667, 0.5123], ["C", 0.5, 0.1667, 0.5123], ["C", 0.6667, 0.5, 0.5123], ["C", 0.8333, 0.8333, 0.5123], ["C", 0.6667, 1.0, 0.5123], ["C", 0.8333, 0.3333, 0.5123], ["C", 0.0, 0.6667, 0.5123], ["C", 0.0, 0.1667, 0.5123], ["Si", 0.1667, 0.5, 0.4723], ["Si", 0.3333, 0.8333, 0.4723], ["Si", 0.1667, 1.0, 0.4723], ["Si", 0.3333, 0.3333, 0.4723], ["Si", 0.5, 0.6667, 0.4723], ["Si", 0.5, 0.1667, 0.4723], ["Si", 0.6667, 0.5, 0.4723], ["Si", 0.8333, 0.8333, 0.4723], ["Si", 0.6667, 1.0, 0.4723], ["Si", 0.8333, 0.3333, 0.4723], ["Si", 0.0, 0.6667, 0.4723], ["Si", 0.0, 0.1667, 0.4723], ["C", 0.1667, 0.6667, 0.459], ["C", 0.3333, 0.0, 0.459], ["C", 0.1667, 0.1667, 0.459], ["C", 0.3333, 0.5, 0.459], ["C", 0.5, 0.8333, 0.459], ["C", 0.5, 0.3333, 0.459], ["C", 0.6667, 0.6667, 0.459], ["C", 0.8333, 0.0, 0.459], ["C", 0.6667, 0.1667, 0.459], ["C", 0.8333, 0.5, 0.459], ["C", 0.0, 0.8333, 0.459], ["C", 0.0, 0.3333, 0.459], ["Si", 0.1667, 0.6667, 0.4192], ["Si", 0.3333, 0.0, 0.4192], ["Si", 0.1667, 0.1667, 0.4192], ["Si", 0.3333, 0.5, 0.4192], ["Si", 0.5, 0.8333, 0.4192], ["Si", 0.5, 0.3333, 0.4192], ["Si", 0.6667, 0.6667, 0.4192], ["Si", 0.8333, 0.0, 0.4192], ["Si", 0.6667, 0.1667, 0.4192], ["Si", 0.8333, 0.5, 0.4192], ["Si", 0.0, 0.8333, 0.4192], ["Si", 0.0, 0.3333, 0.4192], ["C", 1.0, 0.5, 0.406], ["C", 0.1667, 0.8333, 0.406], ["C", 0.0, 0.0, 0.406], ["C", 0.1667, 0.3333, 0.406], ["C", 0.3333, 0.6667, 0.406], ["C", 0.3333, 0.1667, 0.406], ["C", 0.5, 0.5, 0.406], ["C", 0.6667, 0.8333, 0.406], ["C", 0.5, 1.0, 0.406], ["C", 0.6667, 0.3333, 0.406], ["C", 0.8333, 0.6667, 0.406], ["C", 0.8333, 0.1667, 0.406], ["Si", 1.0, 0.5, 0.366], ["Si", 0.1667, 0.8333, 0.366], ["Si", 0.0, 0.0, 0.366], ["Si", 0.1667, 0.3333, 0.366], ["Si", 0.3333, 0.6667, 0.366], ["Si", 0.3333, 0.1667, 0.366], ["Si", 0.5, 0.5, 0.366], ["Si", 0.6667, 0.8333, 0.366], ["Si", 0.5, 1.0, 0.366], ["Si", 0.6667, 0.3333, 0.366], ["Si", 0.8333, 0.6667, 0.366], ["Si", 0.8333, 0.1667, 0.366], ["C", 0.1667, 0.6667, 0.3527], ["C", 0.3333, 0.0, 0.3527], ["C", 0.1667, 0.1667, 0.3527], ["C", 0.3333, 0.5, 0.3527], ["C", 0.5, 0.8333, 0.3527], ["C", 0.5, 0.3333, 0.3527], ["C", 0.6667, 0.6667, 0.3527], ["C", 0.8333, 0.0, 0.3527], ["C", 0.6667, 0.1667, 0.3527], ["C", 0.8333, 0.5, 0.3527], ["C", 0.0, 0.8333, 0.3527], ["C", 0.0, 0.3333, 0.3527], ["H", 0.1667, 0.6667, 0.3301], ["H", 0.3333, 0.0, 0.3301], ["H", 0.1667, 0.1667, 0.3301], ["H", 0.3333, 0.5, 0.3301], ["H", 0.5, 0.8333, 0.3301], ["H", 0.5, 0.3333, 0.3301], ["H", 0.6667, 0.6667, 0.3301], ["H", 0.8333, 0.0, 0.3301], ["H", 0.6667, 0.1667, 0.3301], ["H", 0.8333, 0.5, 0.3301], ["H", 0.0, 0.8333, 0.3301], ["H", 0.0, 0.3333, 0.3301], ["Si", 0.9999, 0.5033, 0.0012], ["Si", 0.1723, 0.8338, 0.0018], ["Si", 0.9994, 0.0009, 0.9998], ["Si", 0.1694, 0.3326, 0.9999], ["Si", 0.3324, 0.6652, 0.0015], ["Si", 0.3345, 0.1678, 0.0005], ["Si", 0.4979, 0.4979, 0.9999], ["Si", 0.6704, 0.8383, 0.999], ["Si", 0.499, 0.997, 0.9996], ["Si", 0.6671, 0.3365, 0.0006], ["Si", 0.8319, 0.6623, 0.9999], ["Si", 0.8384, 0.171, 0.9999], ["C", 0.168, 0.6671, 0.0148], ["C", 0.3367, 0.0027, 0.0137], ["C", 0.1665, 0.1653, 0.0133], ["C", 0.3335, 0.4995, 0.0135], ["C", 0.5019, 0.833, 0.013], ["C", 0.5002, 0.3337, 0.0139], ["C", 0.6667, 0.668, 0.0117], ["C", 0.8349, 0.0027, 0.0134], ["C", 0.6676, 0.1668, 0.0118], ["C", 0.8322, 0.5, 0.0144], ["C", 0.0005, 0.8325, 0.0121], ["C", 0.0033, 0.3355, 0.0131], ["Si", 0.1668, 0.6665, 0.0538], ["Si", 0.3343, 0.0008, 0.0533], ["Si", 0.1664, 0.1663, 0.0531], ["Si", 0.3331, 0.4996, 0.0532], ["Si", 0.5007, 0.8334, 0.053], ["Si", 0.4999, 0.3334, 0.0533], ["Si", 0.6664, 0.6668, 0.0525], ["Si", 0.8336, 0.0006, 0.0531], ["Si", 0.6666, 0.1664, 0.0526], ["Si", 0.8328, 0.5, 0.0535], ["Si", 0.9998, 0.8329, 0.0528], ["Si", 0.0008, 0.3335, 0.053], ["C", 0.1667, 0.5, 0.0663], ["C", 0.3333, 0.8333, 0.0663], ["C", 0.1667, 1.0, 0.0663], ["C", 0.3333, 0.3333, 0.0663], ["C", 0.5, 0.6667, 0.0663], ["C", 0.5, 0.1667, 0.0663], ["C", 0.6667, 0.5, 0.0663], ["C", 0.8333, 0.8333, 0.0663], ["C", 0.6667, 1.0, 0.0663], ["C", 0.8333, 0.3333, 0.0663], ["C", 0.0, 0.6667, 0.0663], ["C", 0.0, 0.1667, 0.0663], ["Si", 0.1667, 0.5, 0.1063], ["Si", 0.3333, 0.8333, 0.1063], ["Si", 0.1667, 1.0, 0.1063], ["Si", 0.3333, 0.3333, 0.1063], ["Si", 0.5, 0.6667, 0.1063], ["Si", 0.5, 0.1667, 0.1063], ["Si", 0.6667, 0.5, 0.1063], ["Si", 0.8333, 0.8333, 0.1063], ["Si", 0.6667, 1.0, 0.1063], ["Si", 0.8333, 0.3333, 0.1063], ["Si", 0.0, 0.6667, 0.1063], ["Si", 0.0, 0.1667, 0.1063], ["C", 0.1667, 0.6667, 0.1197], ["C", 0.3333, 0.0, 0.1197], ["C", 0.1667, 0.1667, 0.1197], ["C", 0.3333, 0.5, 0.1197], ["C", 0.5, 0.8333, 0.1197], ["C", 0.5, 0.3333, 0.1197], ["C", 0.6667, 0.6667, 0.1197], ["C", 0.8333, 0.0, 0.1197], ["C", 0.6667, 0.1667, 0.1197], ["C", 0.8333, 0.5, 0.1197], ["C", 0.0, 0.8333, 0.1197], ["C", 0.0, 0.3333, 0.1197], ["Si", 0.1667, 0.6667, 0.1595], ["Si", 0.3333, 0.0, 0.1595], ["Si", 0.1667, 0.1667, 0.1595], ["Si", 0.3333, 0.5, 0.1595], ["Si", 0.5, 0.8333, 0.1595], ["Si", 0.5, 0.3333, 0.1595], ["Si", 0.6667, 0.6667, 0.1595], ["Si", 0.8333, 0.0, 0.1595], ["Si", 0.6667, 0.1667, 0.1595], ["Si", 0.8333, 0.5, 0.1595], ["Si", 0.0, 0.8333, 0.1595], ["Si", 0.0, 0.3333, 0.1595], ["C", 1.0, 0.5, 0.1727], ["C", 0.1667, 0.8333, 0.1727], ["C", 0.0, 0.0, 0.1727], ["C", 0.1667, 0.3333, 0.1727], ["C", 0.3333, 0.6667, 0.1727], ["C", 0.3333, 0.1667, 0.1727], ["C", 0.5, 0.5, 0.1727], ["C", 0.6667, 0.8333, 0.1727], ["C", 0.5, 1.0, 0.1727], ["C", 0.6667, 0.3333, 0.1727], ["C", 0.8333, 0.6667, 0.1727], ["C", 0.8333, 0.1667, 0.1727], ["Si", 1.0, 0.5, 0.2127], ["Si", 0.1667, 0.8333, 0.2127], ["Si", 0.0, 0.0, 0.2127], ["Si", 0.1667, 0.3333, 0.2127], ["Si", 0.3333, 0.6667, 0.2127], ["Si", 0.3333, 0.1667, 0.2127], ["Si", 0.5, 0.5, 0.2127], ["Si", 0.6667, 0.8333, 0.2127], ["Si", 0.5, 1.0, 0.2127], ["Si", 0.6667, 0.3333, 0.2127], ["Si", 0.8333, 0.6667, 0.2127], ["Si", 0.8333, 0.1667, 0.2127], ["C", 0.1667, 0.6667, 0.226], ["C", 0.3333, 0.0, 0.226], ["C", 0.1667, 0.1667, 0.226], ["C", 0.3333, 0.5, 0.226], ["C", 0.5, 0.8333, 0.226], ["C", 0.5, 0.3333, 0.226], ["C", 0.6667, 0.6667, 0.226], ["C", 0.8333, 0.0, 0.226], ["C", 0.6667, 0.1667, 0.226], ["C", 0.8333, 0.5, 0.226], ["C", 0.0, 0.8333, 0.226], ["C", 0.0, 0.3333, 0.226], ["H", 0.1667, 0.6667, 0.2486], ["H", 0.3333, 0.0, 0.2486], ["H", 0.1667, 0.1667, 0.2486], ["H", 0.3333, 0.5, 0.2486], ["H", 0.5, 0.8333, 0.2486], ["H", 0.5, 0.3333, 0.2486], ["H", 0.6667, 0.6667, 0.2486], ["H", 0.8333, 0.0, 0.2486], ["H", 0.6667, 0.1667, 0.2486], ["H", 0.8333, 0.5, 0.2486], ["H", 0.0, 0.8333, 0.2486], ["H", 0.0, 0.3333, 0.2486], ["O", 0.9947, 0.5116, 0.9678], ["O", 0.6997, 0.3567, 0.7286], ["O", 0.3536, 0.3436, 0.7968], ["O", 0.2342, 0.1711, 0.9123], ["O", 0.6487, 0.3295, 0.6108], ["O", 0.6067, 0.0676, 0.7177], ["O", 0.3264, 0.6696, 0.9669], ["Ta", 0.1254, 0.533, 0.8136], ["Sm", 0.1341, 0.1731, 0.8192], ["O", 0.8084, 0.1811, 0.6124], ["Ta", 0.243, 0.4614, 0.8767], ["O", 0.0156, 0.6, 0.6703], ["Ta", 0.8617, 0.4605, 0.6949], ["O", 0.0758, 0.4661, 0.8881], ["O", 0.9537, 0.5638, 0.7289], ["O", 0.0713, 0.3423, 0.8096], ["O", 0.7852, 0.3685, 0.9189], ["O", 0.8148, 0.7661, 0.742], ["O", 0.494, 0.0039, 0.7739], ["O", 0.848, 0.6695, 0.6122], ["O", 0.9397, 0.0536, 0.856], ["Ta", 0.4927, 0.8601, 0.7962], ["O", 0.5267, 0.1112, 0.8783], ["Ta", 0.6697, 0.1928, 0.6368], ["O", 0.9927, 0.5461, 0.8359], ["O", 0.8803, 0.6343, 0.9103], ["O", 0.315, 0.8288, 0.6566], ["O", 0.9864, 0.1784, 0.9133], ["Ta", 0.8411, 0.4678, 0.7617], ["O", 0.764, 0.2656, 0.7712], ["Ta", 0.5937, 0.1665, 0.7477], ["O", 0.6907, 0.4928, 0.7791], ["O", 0.4838, 0.1388, 0.6575], ["O", 0.8543, 0.1775, 0.9646], ["O", 0.4384, 0.7619, 0.9134], ["O", 0.0223, 0.5194, 0.6132], ["O", 0.339, 0.9713, 0.9185], ["Ta", 0.7267, 0.4997, 0.9338], ["O", 0.6638, 0.8323, 0.6139], ["Sm", 0.6322, 0.6518, 0.7076], ["Sm", 0.0455, 0.6594, 0.8771], ["O", 0.1811, 0.8254, 0.6134], ["O", 0.1822, 0.3411, 0.613], ["O", 0.1512, 0.6858, 0.9221], ["O", 0.1918, 0.8374, 0.9676], ["O", 0.6946, 0.0319, 0.916], ["O", 0.3085, 0.6989, 0.7955], ["O", 0.6896, 0.0628, 0.6618], ["O", 0.9405, 0.0734, 0.6773], ["O", 0.3151, 0.1299, 0.6119], ["O", 0.0102, 0.5463, 0.7816], ["Ta", 0.8314, 0.916, 0.7629], ["O", 0.5075, 0.5935, 0.6628], ["O", 0.217, 0.5247, 0.6597], ["O", 0.331, 0.6649, 0.6141], ["Ta", 0.8317, 0.0175, 0.9389], ["O", 0.5624, 0.9463, 0.8296], ["Sm", 0.6861, 0.5339, 0.6419], ["Ta", 0.3419, 0.3248, 0.9395], ["O", 0.4432, 0.215, 0.7531], ["O", 0.2592, 0.5748, 0.8447], ["O", 0.3032, 0.2929, 0.6627], ["O", 0.4865, 0.9804, 0.9648], ["O", 0.2887, 0.4512, 0.9173], ["O", 0.649, 0.6298, 0.9213], ["O", 0.1688, 0.2772, 0.865], ["Ta", 0.0573, 0.0738, 0.8875], ["O", 0.5213, 0.3513, 0.9219], ["O", 0.3345, 0.1777, 0.9658], ["O", 0.9819, 0.9949, 0.7879], ["O", 0.8288, 0.6503, 0.9648], ["O", 0.853, 0.0558, 0.7365], ["Ta", 0.3191, 0.0095, 0.8774], ["O", 0.0962, 0.9068, 0.8906], ["O", 0.1806, 0.3289, 0.965], ["O", 0.2695, 0.8399, 0.8607], ["Sm", 0.5758, 0.1599, 0.9297], ["O", 0.8206, 0.7808, 0.6626], ["Ta", 0.1557, 0.6409, 0.6415], ["O", 0.2333, 0.0928, 0.8541], ["Sm", 0.0387, 0.4018, 0.9345], ["O", 0.4992, 0.0112, 0.6136], ["O", 0.4834, 0.4811, 0.613], ["Sm", 0.532, 0.8163, 0.65], ["O", 0.7321, 0.5311, 0.6893], ["Ta", 0.3141, 0.0021, 0.6404], ["Ta", 0.5575, 0.6938, 0.8976], ["O", 0.9898, 0.0003, 0.6139], ["O", 0.651, 0.8636, 0.6959], ["Ta", 0.7817, 0.0713, 0.6989], ["O", 0.1474, 0.9661, 0.6618], ["O", 0.6669, 0.347, 0.9662], ["O", 0.8939, 0.9218, 0.9127], ["O", 0.9864, 0.9965, 0.965], ["Sm", 0.025, 0.8305, 0.937], ["Ta", 0.3254, 0.8034, 0.9399], ["Ta", 0.9694, 0.9541, 0.6526], ["O", 0.6731, 0.833, 0.8728], ["Sm", 0.714, 0.0507, 0.8668], ["O", 0.6919, 0.868, 0.9643], ["Ta", 0.3256, 0.439, 0.6426], ["Ta", 0.4869, 0.3956, 0.7689], ["O", 0.8688, 0.2829, 0.6997], ["O", 0.4555, 0.5449, 0.8726], ["O", 0.6439, 0.837, 0.7803], ["O", 0.7678, 0.3615, 0.6578], ["O", 0.4823, 0.4787, 0.9657], ["O", 0.4736, 0.5097, 0.7421]]}, "definitions": "The barrier for holes is the channel's valence edge less the insulator's, and that for electrons is the insulator's conduction edge less the channel's. By our own rule, the glass's valence edge passes over one filled level for every 20 anions, which in oxides usually puts it 0.2 to 0.7 eV under the highest, and with nitrogen can put it further. Its conduction edge passes over up to as many empty levels that are spread over fewer than ten atoms.", "run_times": ["r²SCAN and HSE06 on the channel's crystal in our DFT code (8 atoms): 8 s on 16 vCPUs (Intel Xeon).", "melt, quench and vibrations of the glass with PET-MAD, 6 runs (96 atoms): 1,750 to 2,171 s each on 4 vCPUs (AMD EPYC).", "r²SCAN relaxation of the glass in our DFT code, 6 runs (96 atoms): 201 to 700 s each on 16 vCPUs (AMD EPYC, Intel Xeon).", "levels of the glass in our DFT code, once with HSE06 and twice with dielectric-dependent PBE0, 6 runs (96 atoms): 224 to 387 s each on 16 vCPUs (AMD EPYC).", "melt and quench of the insulator on the channel with PET-MAD, 10 runs (276 atoms): 1,182 to 1,831 s each on 16 vCPUs (AMD EPYC).", "r²SCAN relaxation of the stack in our DFT code, 10 runs (372 atoms): 240 to 470 s each on 16 vCPUs (AMD EPYC, Intel Xeon)."]}